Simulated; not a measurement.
{"formula": "Ta9VO25", "space_group": "I-4", "property": "surface energy and band edges", "of": {"face": "(1 1 0)", "terminations": ["half a plane of O, with V at 0.18 Å beneath it as cut", "half a plane of O, with Ta at 0.52 Å and O at 1.07 Å beneath it as cut"]}, "method": {"name": "r²SCAN on a slab", "program": "dft"}, "notes": ["The cut leaves half of one plane on each side, and a face that ends in a whole plane can have very different values.", "The cut breaks 11.7 Ta–O (2.02 to 2.27 Å) and 2.3 V–O (1.71 Å) bonds per nm², for the two new faces together.", "The slab's two sides differ, so its energy and stress are their means, and any pair of numbers is in the order of the terminations.", "The slab is bare and stoichiometric. A learned potential (PET-OMat) chose its cut.", "The values leave out spin–orbit coupling.", "The remaining notes are on the crystal's structure and ground state.", "In our tests on thirteen oxides of pentavalent V, the gap in r²SCAN was from 13% narrower than the measured one to 30% wider, and more often wider."], "caution": "Some of these results are doubtful; see the notes after them.", "structure": {"cell": {"a": 15.734, "c": 3.828}, "sites": [["Ta", "2a", 0, 0, 0], ["Ta", "8g", 0.1033, 0.2201, 0.9984], ["Ta", "8g", 0.1184, 0.6764, 0.997], ["V", "2c", 0, 0.5, 0.25], ["O", "2b", 0, 0, 0.5], ["O", "8g", 0.0114, 0.7211, 0.9954], ["O", "8g", 0.052, 0.1157, 0], ["O", "8g", 0.0563, 0.4275, 0.4885], ["O", "8g", 0.1128, 0.2524, 0.4975], ["O", "8g", 0.1475, 0.6585, 0.5024], ["O", "8g", 0.1767, 0.7833, 0.0066]], "relaxed_in": "r²SCAN", "starting_structure": "a calculated one from the Materials Project", "slab": {"atoms": 70, "thickness_A": 22.3, "surface_cell": {"a": 3.83, "b": 11.29, "gamma": 80.2}}}, "values": {"mean_surface_energy_J_per_m2": null, "ionisation_energy_eV": null, "electron_affinity_eV": null}, "ground_state": {"method": "r²SCAN", "program": "dft", "energy_above_hull_meV_per_atom": 0, "magnetic_order": "none"}, "notes_on_the_results": {"notes": ["As cut, the slab has an electric field inside, from a polar cut or from charge that passes between its sides, and it wasn't relaxed. Another termination of this face needn't have one. Such a field tilts a slab's levels, and makes its energy depend on its thickness. So its figures are unreliable, and none is given as a value."], "on_the_method": {"known_error": "None applies, since it gives no value."}}, "run_times": {"this_property": ["The learned potential PET-OMat, first guess at the structure, which DFT may not use (35 atoms): 17 s on 4 vCPUs (AMD EPYC).", "The learned potential PET-OMat, screening and relaxations of candidate slabs, 7 runs: from 13 s (at most 128 atoms) to 9.1 min (at most 200 atoms, 6 faces) on 16 vCPUs (AMD EPYC), summing to 37 min.", "r²SCAN single point, 24 runs: from 20 s (70 atoms, 4 k-points, cell with vacuum) to 12 min (175 atoms, 30 k-points, cell with vacuum) on 16 vCPUs, summing to 80 min.", "r²SCAN single point, 4 runs (35 atoms): from 40 s (28 k-points) to 58 s (48 k-points) on 4 vCPUs (AMD EPYC), summing to 3.3 min.", "r²SCAN single point, 2 runs (210 atoms, 25 k-points, cell with vacuum): 12 to 13 min each on 32 vCPUs (AMD EPYC).", "r²SCAN relaxation in a fixed cell, 9 runs (cell with vacuum): from 73 s (70 atoms, 10 k-points, 7 steps) to 24 min (175 atoms, 20 k-points, 11 steps) on 16 vCPUs (AMD EPYC), summing to 53 min.", "r²SCAN single point with band energies, 3 runs (cell with vacuum): from 2.5 min (105 atoms, 12 k-points, bands at 21 k-points) to 14 min (210 atoms, 9 k-points, bands at 14 k-points) on 16 vCPUs (AMD EPYC), summing to 20 min.", "r²SCAN single point with band energies (35 atoms, 24 k-points, bands at 1 k-point): 22 s on 4 vCPUs (AMD EPYC).", "HSE06 single point with band energies (35 atoms, 24 k-points, bands at 3 k-points): 97 s on 16 vCPUs (AMD EPYC).", "HSE06 single point, 2 runs (70 atoms, 4 k-points, cell with vacuum): 22 min each on 16 vCPUs (AMD EPYC).", "HSE06 single point, 2 runs (cell with vacuum): 2.9 h (105 atoms, 6 k-points) and 4.7 h (140 atoms, 4 k-points) on 32 vCPUs (Intel Xeon).", "Together these used 318 vCPU-hours.", "These runs were for 8 cuts of its faces together."]}}